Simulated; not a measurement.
{"formula": "Ag5ZnAl2", "space_group": "Pbam", "property": "relaxed structure and formation energy", "method": {"name": "r²SCAN", "program": "dft", "known_error": "On alloys and other crystals with few anions or none in our tests, it missed measured formation enthalpies by 0.05 eV per atom and volumes by 1.5% on average. Its competing phases and elements may have used any of our builds. Put on one zero, their energies agreed within 0.13 meV per atom in nine of ten, but about one magnetic run in fifty ended in another state."}, "notes": ["The hull is built from a list of measured and predicted phases of these elements, in the same method. Most of those were relaxed by a learned potential and then loosely by DFT, which in a few left the potential's cell as it was.", "In our tests the cohesive energies of 22 transition metals missed by 0.4 eV per atom on average, and a compound carries its elements' errors in proportion.", "The states at the Fermi level are averaged over about 0.1 eV.", "A label such as Ag1 counts that element's sites, in the structure's order.", "The formation energy is relative to fcc Ag, hcp Zn and fcc Al.", "Our list of phases has no other structure of this formula, so none was compared."], "structure": {"cell": {"a": 5.559, "b": 10.808, "c": 4.318}, "sites": [["Ag", "2a", 0, 0, 0], ["Ag", "4g", 0.1046, 0.2576, 0], ["Ag", "4h", 0.1714, 0.6134, 0.5], ["Zn", "2c", 0, 0.5, 0], ["Al", "4h", 0.1681, 0.8694, 0.5]], "relaxed_in": "r²SCAN", "before_relaxation": {"source": "a calculated one from the Alexandria database", "space_group": "Pbam", "cell": {"a": 5.66, "b": 10.69, "c": 4.438}, "sites": [["Ag", "2a", 0, 0, 0], ["Ag", "4g", 0.1301, 0.2593, 0], ["Ag", "4h", 0.1582, 0.6157, 0.5], ["Zn", "2c", 0, 0.5, 0], ["Al", "4h", 0.1547, 0.8728, 0.5]]}}, "values": {"formation_energy_eV_per_atom": -0.031, "energy_above_hull_meV_per_atom": 26, "cohesive_energy_eV_per_atom": 2.91, "band_gap_eV": 0.0, "states_at_fermi_level_per_eV_per_atom": 0.22, "unenhanced_sommerfeld_coefficient_mJ_per_K2_per_mol_of_atoms": 0.51, "density_g_per_cm3": 8.43, "volume_Å3_per_atom": 16.21, "magnetic_order": "none", "dimensions_of_bonding": 3, "is_polar": false, "nearest_neighbours_Å": {"Ag–Zn": 2.66, "Ag–Al": 2.74}, "neighbours": {"Ag1": "4 Al at 2.74 Å, 2 Zn at 2.78 Å and 6 Ag (2 at 2.84 and 4 at 3.08 Å)", "Ag2": "1 Zn at 2.68 Å, 4 Al (2 at 2.78 and 2 at 2.97 Å) and 7 Ag at 2.78 to 2.99 Å", "Ag3": "2 Zn at 2.66 Å, 4 Al (2 at 2.77, 1 at 2.78 and 1 at 2.80 Å) and 7 Ag at 2.94 to 3.10 Å", "Zn": "8 Ag (4 at 2.66, 2 at 2.68 and 2 at 2.78 Å) and 4 Al at 3.17 Å", "Al": "10 Ag at 2.74 to 2.97 Å and 2 Zn at 3.17 Å"}, "shortest_distances_of_other_pairs_Å": {"Al–Al": 3.38}, "lowest_mixture_of_other_formulas": [{"formula": "Ag3Al", "space_group": "R3", "share_of_atoms": 0.625, "formation_energy_eV_per_atom": -0.064, "structure_is_from": "the Materials Project"}, {"formula": "AgAl", "space_group": "Pmmn", "share_of_atoms": 0.188, "formation_energy_eV_per_atom": -0.043, "structure_is_from": "Alexandria"}, {"formula": "AgZn2", "space_group": "Fd-3m", "share_of_atoms": 0.188, "formation_energy_eV_per_atom": -0.048, "structure_is_by_analogy": true}], "energy_above_that_mixture_meV_per_atom": 26}, "notes_on_the_results": {"notes": ["DFT reaches this structure both by itself and after a learned potential has taken the relaxation's first steps. No distortion of lower symmetry was looked for, except any that an order of spins or orbitals brings, so the crystal may be unstable against one.", "No lower state came from starting with parallel spins."]}, "run_times": {"relaxation_and_ground_state": ["The learned potential PET-MAD, first guess at the structure, which DFT may not use (16 atoms): 14 s on 4 vCPUs (Intel Xeon).", "r²SCAN single point, 3 runs (16 atoms): from 16 s (40 k-points, spin-polarised) to 24 s (140 k-points, light settings) on 4 vCPUs (AMD EPYC), summing to 60 s.", "r²SCAN single point, 3 runs (16 atoms): from 9 s (378 k-points) to 10 s (140 k-points, spin-polarised, light settings) on 16 vCPUs (AMD EPYC), summing to 29 s.", "r²SCAN relaxation, 4 runs (16 atoms): from 8 s (60 k-points, 4 steps) to 20 s (378 k-points, 5 steps) on 16 vCPUs (AMD EPYC), summing to 64 s.", "r²SCAN single point with band energies (16 atoms, 180 k-points, bands at 177 k-points): 23 s on 16 vCPUs (AMD EPYC).", "Together these used 36 vCPU-minutes."]}}